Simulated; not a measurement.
{"formula": "Ba4TiAs4", "space_group": "P-43n", "property": "band gap", "method": {"name": "HSE06, without phonons or spin–orbit coupling, but for the values that name the coupling", "program": "dft", "known_error": "In our tests on 150 semiconductors to which it gave 1 to 4 eV, HSE06 missed the measured gap by 0.3 eV on average, and was up to about 1 eV too narrow in ionic ones."}, "notes": ["In our tests on 16 gaps under 4 eV, HSE06 with the coupling was 0.2 eV narrower than measured on average, and it can be 1 eV narrower in an ionic crystal."], "values": {"band_gap_eV": 1.62, "gap_type": "direct", "valence_top_at": "Γ", "conduction_bottom_at": "Γ", "least_direct_gap_eV": 1.62, "band_gap_with_spin_orbit_eV": 1.57}, "structure": {"cell": {"a": 13.456}, "sites": [["Ba", "8e", 0.1485, 0.1485, 0.1485], ["Ba", "24i", 0.0924, 0.3515, 0.8635], ["Ti", "2a", 0, 0, 0], ["Ti", "6c", 0.25, 0.5, 0], ["As", "8e", 0.394, 0.394, 0.394], ["As", "24i", 0.105, 0.3513, 0.612]], "relaxed_in": "r²SCAN+rVV10", "starting_structure": "a measured one from the Crystallography Open Database"}, "ground_state": {"method": "r²SCAN+rVV10", "program": "dft", "energy_above_hull_meV_per_atom": 0, "band_gap_eV": 1.28, "magnetic_order": "none"}, "notes_on_the_results": {"notes": ["The gap with spin–orbit coupling is HSE06's, less the 0.05 eV that the coupling takes from the gap in r²SCAN on this structure."]}, "run_times": {"this_property": ["HSE06 single point (72 atoms, 4 k-points): 41 s on 32 vCPUs (AMD EPYC).", "r²SCAN single point, 2 runs (72 atoms): 98 s (4 k-points) and 2.6 min (3×3×3 k-mesh) on 4 vCPUs (Intel Xeon).", "r²SCAN single point with band energies (72 atoms, 4 k-points, bands at 20 k-points): 7 s on one H100 GPU.", "r²SCAN single point with band energies (72 atoms, 4 k-points, bands at 20 k-points): 1.7 min on 16 vCPUs (AMD EPYC).", "r²SCAN single point with band energies (72 atoms, 4 k-points, bands at 3 k-points): 1.8 min on 4 vCPUs (Intel Xeon 6975P-C).", "r²SCAN+SOC single point with band energies (72 atoms, 4 k-points, with a search for the band edges over many further k-points): 28 min on 16 vCPUs (AMD EPYC).", "Together these used 8.8 vCPU-hours and 7 s of an H100.", "Of these, the runs added for a study of the band edges with spin–orbit coupling (methods run: r²SCAN, r²SCAN+SOC) used 8.4 vCPU-hours and 7 s of an H100.", "A calculation may also rest on runs that weren't added for it."]}}